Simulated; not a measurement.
{"material": "amorphous Zr₀.₈Al₀.₂O₁.₃₈N₀.₃₅ on Ge", "family": "amorphous insulators on silicon, germanium and other cubic channels", "design": {"channel": "Ge", "host": "Zr", "guest": "Al", "share": 0.2, "nitrogen": 0.2}, "what": "one periodic stack of amorphous Zr₀.₈Al₀.₂O₁.₃₈N₀.₃₅ and Ge(001), with two interfaces", "formula": "Al10Zr40Ge88N20O81", "method": "A stack is periodic, with two abrupt interfaces on Ge(001), and has no native oxide, interlayer, hydrogen or fixed charge. The insulator has just enough extra anions to take the electrons of the faces' cut bonds. The insulator was melted and quenched between the faces by the learned potential PET-MAD, with every mass set to 25 u, under restraints that keep the channel whole, its back bonds free of anions, the anions apart and the film unpolarised. Then r²SCAN relaxed it for up to about eight steps at one k-point, with the channel's inner planes held, and lined up the two sides by the potentials at their atoms. The insulator's edges are medians over 6 cells of the glass alone, which PET-MAD quenched and r²SCAN relaxed. They are from PBE0 with 1/ε∞ of exact exchange, in one snapshot of PET-MAD's zero-point and 300 K vibrations. The channel's edges are HSE06's at r²SCAN's lattice, with the valence edge raised as spin–orbit coupling raises r²SCAN's. The code is our DFT code, but for the channel's lattice and spin–orbit shift and the glass's ε∞, which are VASP's.", "check_against_measurements": {"summary": "This method failed its check, against internal photoemission from one group on 12 channels and photoemission from seven groups on silicon. Between channels, a change in the insulator's conduction edge over the channel's valence edge was 0.68 eV off (root mean square), where 0.5 was allowed and predicting no change gives 0.70. A change of insulator was 0.69 eV off for electrons, against 0.64, and 0.87 for holes, against 0.92. Without silica, both were about twice as far off as predicting no change. Against internal photoemission, the conduction edges of insulators other than silica lay 0.5 eV too low on silicon, on average, and 0.5 eV too high on germanium. Barriers for holes were 0.7 eV too high on average, and Al₂O₃'s and HfO₂'s on silicon 0.9 to 2.3 eV too high. Nine of the alloy channels weren't compared, SiGe among them. The channel's gap, which the barrier for electrons subtracts, is unchecked, as are the density, the permittivity and the bonds.", "properties": {}}, "caveats": ["The potential feels no long-range field, and it sets where the ions near the interface end up, and so the interface's dipole. Melting eight pairs again in r²SCAN moved their mean barriers by up to 0.7 eV, and the standard errors leave that out.", "A stack has a gap if r²SCAN gives it over 0.3 eV at its one k-point. The others are averaged in, and the mean is unsound if they are the majority.", "By our own rule, a cell is partly crystallised if its cations' strongest Bragg peak is over half a perfect crystal's. Glassy ones have 0.15 to 0.4 of it, and some lie between.", "The hybrid's gaps of these glasses can miss those of real films by about 2 eV either way. Silica's is 9.9 eV against a measured 8.9 (Afanas'ev and Stesmans, 2000)."], "this_stack": {"electron_barrier_ev": 2.387, "hole_barrier_ev": 1.414, "r2scan_gap_at_one_k_point_ev": 0.311}, "mean_of_all_stacks": {"electron_barrier_ev": 1.88, "hole_barrier_ev": 1.919, "percent_with_a_gap": 80.0}, "partly_crystallised": false, "strongest_bragg_peak_of_the_cations": 0.204, "mean_atom_of_the_channel_faces": {"bonds_to_insulator_anions": 1.938, "bonds_to_insulator_cations": 0.0, "bonds_along_the_face": 0.125, "share_with_under_four_bonds": 0.0}, "largest_force_left_ev_angstrom": 0.37, "quench_ps": 13.8, "structure_from_learned_potential": {"lattice_angstrom": [[11.361, 0.0, 0.0], [0.0, 11.361, 0.0], [0.0, 0.0, 31.7]], "sites_fractional": [["Ge", 0.0122, 0.9685, 0.4674], ["Ge", 0.2563, 0.2691, 0.4391], ["Ge", 0.0329, 0.5196, 0.4538], ["Ge", 0.2487, 0.7357, 0.4471], ["Ge", 0.534, 0.0348, 0.4553], ["Ge", 0.7568, 0.2462, 0.4507], ["Ge", 0.5333, 0.514, 0.4388], ["Ge", 0.7417, 0.7523, 0.4547], ["Ge", 0.122, 0.3871, 0.3997], ["Ge", 0.3849, 0.1259, 0.4056], ["Ge", 0.1253, 0.8749, 0.4075], ["Ge", 0.3811, 0.6241, 0.4012], ["Ge", 0.6477, 0.3724, 0.3997], ["Ge", 0.9023, 0.118, 0.4132], ["Ge", 0.6326, 0.8856, 0.4073], ["Ge", 0.8826, 0.6343, 0.4104], ["Ge", 0.9986, 0.2494, 0.3604], ["Ge", 0.2532, 0.001, 0.3616], ["Ge", 0.0008, 0.7532, 0.3609], ["Ge", 0.2531, 0.5045, 0.357], ["Ge", 0.5056, 0.2516, 0.359], ["Ge", 0.7607, 0.0086, 0.3626], ["Ge", 0.5057, 0.759, 0.3603], ["Ge", 0.7641, 0.5099, 0.3593], ["Ge", 0.125, 0.125, 0.3136], ["Ge", 0.375, 0.375, 0.3136], ["Ge", 0.125, 0.625, 0.3136], ["Ge", 0.375, 0.875, 0.3136], ["Ge", 0.625, 0.125, 0.3136], ["Ge", 0.875, 0.375, 0.3136], ["Ge", 0.625, 0.625, 0.3136], ["Ge", 0.875, 0.875, 0.3136], ["Ge", 0.0, 0.0, 0.2688], ["Ge", 0.25, 0.25, 0.2688], ["Ge", 0.0, 0.5, 0.2688], ["Ge", 0.25, 0.75, 0.2688], ["Ge", 0.5, 0.0, 0.2688], ["Ge", 0.75, 0.25, 0.2688], ["Ge", 0.5, 0.5, 0.2688], ["Ge", 0.75, 0.75, 0.2688], ["Ge", 0.125, 0.375, 0.224], ["Ge", 0.375, 0.125, 0.224], ["Ge", 0.125, 0.875, 0.224], ["Ge", 0.375, 0.625, 0.224], ["Ge", 0.625, 0.375, 0.224], ["Ge", 0.875, 0.125, 0.224], ["Ge", 0.625, 0.875, 0.224], ["Ge", 0.875, 0.625, 0.224], ["Ge", 0.0, 0.25, 0.1792], ["Ge", 0.25, 0.0, 0.1792], ["Ge", 0.0, 0.75, 0.1792], ["Ge", 0.25, 0.5, 0.1792], ["Ge", 0.5, 0.25, 0.1792], ["Ge", 0.75, 0.0, 0.1792], ["Ge", 0.5, 0.75, 0.1792], ["Ge", 0.75, 0.5, 0.1792], ["Ge", 0.125, 0.125, 0.1344], ["Ge", 0.375, 0.375, 0.1344], ["Ge", 0.125, 0.625, 0.1344], ["Ge", 0.375, 0.875, 0.1344], ["Ge", 0.625, 0.125, 0.1344], ["Ge", 0.875, 0.375, 0.1344], ["Ge", 0.625, 0.625, 0.1344], ["Ge", 0.875, 0.875, 0.1344], ["Ge", 0.0045, 0.9883, 0.0898], ["Ge", 0.2488, 0.2517, 0.0909], ["Ge", 0.9942, 0.5024, 0.0878], ["Ge", 0.2526, 0.7479, 0.0877], ["Ge", 0.4985, 0.9999, 0.0887], ["Ge", 0.7491, 0.2493, 0.0878], ["Ge", 0.502, 0.4982, 0.0916], ["Ge", 0.7579, 0.7502, 0.0855], ["Ge", 0.1278, 0.3793, 0.0469], ["Ge", 0.3668, 0.1235, 0.0465], ["Ge", 0.1123, 0.8495, 0.0413], ["Ge", 0.3869, 0.6233, 0.0453], ["Ge", 0.6219, 0.3806, 0.0441], ["Ge", 0.8765, 0.1135, 0.048], ["Ge", 0.62, 0.8755, 0.0427], ["Ge", 0.8846, 0.6216, 0.0345], ["Ge", 0.0195, 0.2285, 0.0078], ["Ge", 0.217, 0.0099, 0.0066], ["Ge", 0.0597, 0.6828, 0.9815], ["Ge", 0.2614, 0.496, 0.0022], ["Ge", 0.4714, 0.2695, 0.0025], ["Ge", 0.7615, 0.9851, 0.9987], ["Ge", 0.5379, 0.7161, 0.9991], ["Ge", 0.6943, 0.5485, 0.0005], ["O", 0.4728, 0.107, 0.6345], ["N", 0.5239, 0.2291, 0.9521], ["O", 0.949, 0.8145, 0.7523], ["Al", 0.1766, 0.769, 0.6497], ["Zr", 0.9326, 0.6134, 0.6572], ["O", 0.9184, 0.4691, 0.7976], ["Zr", 0.773, 0.0719, 0.8199], ["O", 0.2996, 0.1773, 0.8976], ["O", 0.8796, 0.4221, 0.5868], ["O", 0.6201, 0.483, 0.821], ["Zr", 0.5714, 0.8486, 0.8765], ["Zr", 0.2382, 0.4917, 0.8102], ["Zr", 0.5677, 0.9429, 0.7619], ["O", 0.8611, 0.8365, 0.5791], ["O", 0.1333, 0.3415, 0.7426], ["O", 0.1138, 0.3544, 0.8308], ["Zr", 0.4058, 0.3267, 0.9123], ["O", 0.5477, 0.8179, 0.8122], ["N", 0.7914, 0.1949, 0.8771], ["N", 0.1953, 0.605, 0.9667], ["O", 0.8335, 0.2285, 0.7932], ["O", 0.4541, 0.3629, 0.6264], ["O", 0.1856, 0.9993, 0.862], ["N", 0.7213, 0.7578, 0.5121], ["Zr", 0.9006, 0.1417, 0.9213], ["O", 0.505, 0.2576, 0.5515], ["O", 0.387, 0.2617, 0.7155], ["N", 0.7511, 0.7362, 0.8934], ["O", 0.162, 0.6128, 0.4756], ["O", 0.3404, 0.3771, 0.4663], ["O", 0.1722, 0.1057, 0.7857], ["O", 0.9435, 0.9624, 0.9069], ["O", 0.1659, 0.7497, 0.7042], ["O", 0.6154, 0.6415, 0.4565], ["N", 0.97, 0.0083, 0.7107], ["O", 0.1128, 0.1145, 0.986], ["Zr", 0.3095, 0.4769, 0.6202], ["N", 0.9412, 0.9736, 0.8167], ["Al", 0.8158, 0.8793, 0.5278], ["O", 0.9956, 0.733, 0.9355], ["O", 0.6225, 0.7558, 0.6218], ["N", 0.2323, 0.3063, 0.6253], ["O", 0.8782, 0.4487, 0.8768], ["N", 0.3641, 0.5421, 0.5612], ["O", 0.6431, 0.5134, 0.5715], ["O", 0.4587, 0.0112, 0.7148], ["O", 0.3869, 0.9628, 0.7882], ["Al", 0.6359, 0.6378, 0.9149], ["Zr", 0.5978, 0.6322, 0.527], ["N", 0.6491, 0.312, 0.6726], ["Zr", 0.3722, 0.2153, 0.5967], ["O", 0.138, 0.4983, 0.5863], ["O", 0.538, 0.2721, 0.8706], ["O", 0.9597, 0.6201, 0.7187], ["O", 0.3312, 0.3712, 0.8533], ["Zr", 0.9957, 0.4498, 0.7389], ["Al", 0.8598, 0.8142, 0.7979], ["O", 0.2742, 0.287, 0.5447], ["Zr", 0.3563, 0.9686, 0.6598], ["N", 0.9952, 0.235, 0.5591], ["O", 0.8165, 0.7662, 0.6666], ["N", 0.7373, 0.2074, 0.5953], ["Zr", 0.0715, 0.0549, 0.662], ["Zr", 0.7115, 0.4016, 0.613], ["O", 0.8828, 0.8825, 0.4768], ["N", 0.3732, 0.8344, 0.8746], ["Zr", 0.8056, 0.9315, 0.7072], ["Zr", 0.3026, 0.6325, 0.7166], ["O", 0.2913, 0.0643, 0.5627], ["N", 0.1809, 0.9231, 0.635], ["N", 0.5193, 0.7323, 0.9427], ["Zr", 0.0498, 0.3524, 0.6128], ["Zr", 0.2168, 0.2069, 0.8403], ["Zr", 0.2171, 0.2859, 0.6919], ["Zr", 0.057, 0.8701, 0.5775], ["O", 0.6884, 0.9846, 0.8678], ["O", 0.6367, 0.8153, 0.7185], ["O", 0.0289, 0.1678, 0.8706], ["O", 0.5343, 0.6513, 0.8691], ["O", 0.7546, 0.9216, 0.776], ["Al", 0.7578, 0.8353, 0.6197], ["O", 0.5028, 0.0059, 0.9072], ["O", 0.4828, 0.752, 0.5487], ["Zr", 0.4967, 0.3475, 0.8121], ["Zr", 0.3717, 0.9032, 0.541], ["O", 0.6868, 0.5207, 0.9461], ["O", 0.7392, 0.9726, 0.6429], ["O", 0.317, 0.4642, 0.6906], ["Zr", 0.3398, 0.1074, 0.7507], ["Zr", 0.1476, 0.1511, 0.5328], ["O", 0.5105, 0.0106, 0.5135], ["O", 0.5415, 0.4755, 0.494], ["Zr", 0.7338, 0.2543, 0.7357], ["O", 0.0365, 0.7232, 0.5418], ["O", 0.2776, 0.9467, 0.9611], ["Zr", 0.5724, 0.6281, 0.7908], ["N", 0.1665, 0.5829, 0.7599], ["Zr", 0.9275, 0.3239, 0.8397], ["O", 0.7644, 0.5424, 0.6539], ["Zr", 0.8356, 0.5957, 0.8431], ["Zr", 0.5029, 0.3963, 0.698], ["Zr", 0.6454, 0.154, 0.5339], ["O", 0.3981, 0.4761, 0.7827], ["O", 0.4138, 0.4996, 0.9209], ["O", 0.7862, 0.0328, 0.5411], ["O", 0.2418, 0.7817, 0.5691], ["O", 0.5837, 0.5587, 0.7294], ["Zr", 0.3235, 0.9906, 0.9038], ["O", 0.3148, 0.8209, 0.4871], ["Zr", 0.4393, 0.7228, 0.6135], ["Al", 0.871, 0.8203, 0.9231], ["O", 0.9763, 0.0283, 0.6055], ["Al", 0.0722, 0.7155, 0.7481], ["O", 0.3428, 0.363, 0.9824], ["O", 0.0317, 0.466, 0.6645], ["O", 0.6128, 0.0944, 0.7922], ["O", 0.2728, 0.647, 0.641], ["Al", 0.8778, 0.1225, 0.5773], ["N", 0.6373, 0.1523, 0.4689], ["O", 0.4984, 0.5857, 0.6548], ["O", 0.7431, 0.6857, 0.7959], ["O", 0.278, 0.6315, 0.8459], ["N", 0.2317, 0.0947, 0.6964], ["O", 0.9466, 0.2707, 0.9615], ["O", 0.8662, 0.3548, 0.7185], ["O", 0.9863, 0.4532, 0.5012], ["O", 0.1617, 0.8303, 0.7824], ["Zr", 0.0567, 0.9753, 0.7671], ["O", 0.0451, 0.2321, 0.6604], ["O", 0.7458, 0.0847, 0.9543], ["N", 0.0676, 0.9833, 0.5217], ["O", 0.4247, 0.9015, 0.6029], ["Al", 0.0316, 0.0051, 0.8627], ["O", 0.3902, 0.8007, 0.6748], ["O", 0.8263, 0.8626, 0.9754], ["Zr", 0.1759, 0.628, 0.5442], ["Zr", 0.4042, 0.3971, 0.5246], ["O", 0.5785, 0.3252, 0.7549], ["N", 0.7138, 0.0897, 0.7114], ["Zr", 0.6457, 0.6678, 0.6809], ["O", 0.4006, 0.7046, 0.7653], ["O", 0.781, 0.2905, 0.5077], ["Zr", 0.6485, 0.1324, 0.6502], ["Zr", 0.6228, 0.1418, 0.9059], ["O", 0.3682, 0.2112, 0.8023], ["O", 0.1642, 0.184, 0.4729], ["Zr", 0.3239, 0.8102, 0.8109], ["Al", 0.9067, 0.3565, 0.534], ["O", 0.9452, 0.719, 0.832], ["Zr", 0.3718, 0.6583, 0.9027], ["O", 0.0395, 0.7284, 0.6277]]}, "structure_after_r2scan": {"lattice_angstrom": [[11.361, 0.0, 0.0], [0.0, 11.361, 0.0], [0.0, 0.0, 31.7]], "sites_fractional": [["Ge", 0.999, 0.9635, 0.4653], ["Ge", 0.2538, 0.2653, 0.4417], ["Ge", 0.0265, 0.5187, 0.4549], ["Ge", 0.2376, 0.7331, 0.4468], ["Ge", 0.5275, 0.0278, 0.4529], ["Ge", 0.7449, 0.2408, 0.4487], ["Ge", 0.5215, 0.5103, 0.4387], ["Ge", 0.7357, 0.7497, 0.4529], ["Ge", 0.1215, 0.3852, 0.401], ["Ge", 0.3773, 0.1224, 0.4049], ["Ge", 0.1175, 0.8718, 0.4059], ["Ge", 0.3731, 0.623, 0.4014], ["Ge", 0.6371, 0.3712, 0.3993], ["Ge", 0.8962, 0.1183, 0.4117], ["Ge", 0.6273, 0.8815, 0.4049], ["Ge", 0.8781, 0.6311, 0.4096], ["Ge", 0.9981, 0.2489, 0.3606], ["Ge", 0.249, 0.9977, 0.3611], ["Ge", 0.9968, 0.7495, 0.3601], ["Ge", 0.2497, 0.5019, 0.3572], ["Ge", 0.5007, 0.2466, 0.3592], ["Ge", 0.7577, 0.0066, 0.3623], ["Ge", 0.5018, 0.7547, 0.36], ["Ge", 0.7594, 0.5058, 0.3596], ["Ge", 0.125, 0.125, 0.3136], ["Ge", 0.375, 0.375, 0.3136], ["Ge", 0.125, 0.625, 0.3136], ["Ge", 0.375, 0.875, 0.3136], ["Ge", 0.625, 0.125, 0.3136], ["Ge", 0.875, 0.375, 0.3136], ["Ge", 0.625, 0.625, 0.3136], ["Ge", 0.875, 0.875, 0.3136], ["Ge", 0.0, 0.0, 0.2688], ["Ge", 0.25, 0.25, 0.2688], ["Ge", 0.0, 0.5, 0.2688], ["Ge", 0.25, 0.75, 0.2688], ["Ge", 0.5, 0.0, 0.2688], ["Ge", 0.75, 0.25, 0.2688], ["Ge", 0.5, 0.5, 0.2688], ["Ge", 0.75, 0.75, 0.2688], ["Ge", 0.125, 0.375, 0.224], ["Ge", 0.375, 0.125, 0.224], ["Ge", 0.125, 0.875, 0.224], ["Ge", 0.375, 0.625, 0.224], ["Ge", 0.625, 0.375, 0.224], ["Ge", 0.875, 0.125, 0.224], ["Ge", 0.625, 0.875, 0.224], ["Ge", 0.875, 0.625, 0.224], ["Ge", 0.0, 0.25, 0.1792], ["Ge", 0.25, 0.0, 0.1792], ["Ge", 0.0, 0.75, 0.1792], ["Ge", 0.25, 0.5, 0.1792], ["Ge", 0.5, 0.25, 0.1792], ["Ge", 0.75, 0.0, 0.1792], ["Ge", 0.5, 0.75, 0.1792], ["Ge", 0.75, 0.5, 0.1792], ["Ge", 0.125, 0.125, 0.1344], ["Ge", 0.375, 0.375, 0.1344], ["Ge", 0.125, 0.625, 0.1344], ["Ge", 0.375, 0.875, 0.1344], ["Ge", 0.625, 0.125, 0.1344], ["Ge", 0.875, 0.375, 0.1344], ["Ge", 0.625, 0.625, 0.1344], ["Ge", 0.875, 0.875, 0.1344], ["Ge", 0.0019, 0.9902, 0.0894], ["Ge", 0.2484, 0.2527, 0.0905], ["Ge", 0.9938, 0.5018, 0.0878], ["Ge", 0.2521, 0.7484, 0.0887], ["Ge", 0.4985, 0.0009, 0.0892], ["Ge", 0.7497, 0.2494, 0.0882], ["Ge", 0.5035, 0.4972, 0.0921], ["Ge", 0.7593, 0.7516, 0.0852], ["Ge", 0.1272, 0.381, 0.0452], ["Ge", 0.3711, 0.1278, 0.046], ["Ge", 0.116, 0.8539, 0.0416], ["Ge", 0.3881, 0.625, 0.0469], ["Ge", 0.6243, 0.3816, 0.0439], ["Ge", 0.8782, 0.1186, 0.0463], ["Ge", 0.6206, 0.8778, 0.0426], ["Ge", 0.885, 0.6214, 0.0339], ["Ge", 0.0242, 0.2275, 0.0051], ["Ge", 0.223, 0.0113, 0.008], ["Ge", 0.0645, 0.6925, 0.9826], ["Ge", 0.264, 0.5013, 0.0029], ["Ge", 0.4738, 0.2752, 0.0025], ["Ge", 0.7611, 0.9911, 0.9987], ["Ge", 0.5389, 0.7146, 0.0007], ["Ge", 0.6945, 0.5487, 0.0006], ["O", 0.4462, 0.0985, 0.635], ["N", 0.5201, 0.2363, 0.9509], ["O", 0.9393, 0.8122, 0.7498], ["Al", 0.1575, 0.7518, 0.6531], ["Zr", 0.9002, 0.6157, 0.659], ["O", 0.8881, 0.4649, 0.7961], ["Zr", 0.7717, 0.0704, 0.8202], ["O", 0.2894, 0.1709, 0.8962], ["O", 0.8554, 0.4179, 0.5851], ["O", 0.5781, 0.4875, 0.8161], ["Zr", 0.5692, 0.8517, 0.8793], ["Zr", 0.2017, 0.5014, 0.823], ["Zr", 0.5558, 0.9481, 0.7638], ["O", 0.8444, 0.8336, 0.5781], ["O", 0.0949, 0.3375, 0.739], ["O", 0.0871, 0.3566, 0.8354], ["Zr", 0.3954, 0.3285, 0.9135], ["O", 0.5564, 0.8364, 0.8152], ["N", 0.7911, 0.2011, 0.8762], ["N", 0.2046, 0.6142, 0.965], ["O", 0.8246, 0.2251, 0.7918], ["O", 0.4302, 0.3627, 0.6012], ["O", 0.1818, 0.9497, 0.8615], ["N", 0.7126, 0.7566, 0.5092], ["Zr", 0.902, 0.136, 0.919], ["O", 0.4841, 0.2246, 0.545], ["O", 0.3621, 0.253, 0.7163], ["N", 0.7484, 0.7406, 0.8984], ["O", 0.1498, 0.6147, 0.4768], ["O", 0.3423, 0.3646, 0.4688], ["O", 0.1548, 0.1019, 0.791], ["O", 0.9375, 0.955, 0.9052], ["O", 0.1714, 0.7147, 0.7059], ["O", 0.6126, 0.6345, 0.4535], ["N", 0.9461, 0.0039, 0.7075], ["O", 0.1219, 0.1151, 0.9853], ["Zr", 0.2973, 0.4736, 0.6212], ["N", 0.9334, 0.9709, 0.8148], ["Al", 0.8071, 0.8773, 0.5263], ["O", 0.9974, 0.7335, 0.936], ["O", 0.6055, 0.7455, 0.615], ["N", 0.2202, 0.3004, 0.6284], ["O", 0.8663, 0.4661, 0.8779], ["N", 0.3466, 0.5505, 0.5587], ["O", 0.6254, 0.5064, 0.5668], ["O", 0.4343, 0.999, 0.7168], ["O", 0.3763, 0.9622, 0.7936], ["Al", 0.6257, 0.6377, 0.9163], ["Zr", 0.5876, 0.633, 0.5245], ["N", 0.6062, 0.3116, 0.6681], ["Zr", 0.3466, 0.2037, 0.595], ["O", 0.1248, 0.4858, 0.5875], ["O", 0.5218, 0.2741, 0.8692], ["O", 0.9479, 0.6146, 0.7186], ["O", 0.3074, 0.3706, 0.8557], ["Zr", 0.9555, 0.4401, 0.7375], ["Al", 0.8548, 0.8194, 0.7963], ["O", 0.2528, 0.286, 0.5433], ["Zr", 0.3504, 0.9454, 0.6597], ["N", 0.9762, 0.2325, 0.5578], ["O", 0.7854, 0.7669, 0.6665], ["N", 0.7194, 0.2018, 0.5934], ["Zr", 0.0565, 0.0442, 0.6613], ["Zr", 0.687, 0.4079, 0.6137], ["O", 0.868, 0.879, 0.4726], ["N", 0.3759, 0.8295, 0.8795], ["Zr", 0.7833, 0.9277, 0.7054], ["Zr", 0.2934, 0.6008, 0.7366], ["O", 0.2683, 0.0603, 0.5593], ["N", 0.1725, 0.907, 0.6381], ["N", 0.5106, 0.7274, 0.9443], ["Zr", 0.0284, 0.3487, 0.6131], ["Zr", 0.1982, 0.2117, 0.8417], ["Zr", 0.1931, 0.2734, 0.6936], ["Zr", 0.0458, 0.8616, 0.5768], ["O", 0.6817, 0.9938, 0.8679], ["O", 0.6126, 0.811, 0.7222], ["O", 0.0377, 0.1446, 0.872], ["O", 0.5523, 0.6599, 0.8658], ["O", 0.7469, 0.9261, 0.7733], ["Al", 0.7361, 0.8311, 0.6173], ["O", 0.4975, 0.0107, 0.9085], ["O", 0.4684, 0.7519, 0.5414], ["Zr", 0.4634, 0.3544, 0.8135], ["Zr", 0.357, 0.9038, 0.5372], ["O", 0.6789, 0.5196, 0.9464], ["O", 0.7123, 0.9689, 0.6395], ["O", 0.3003, 0.4637, 0.6903], ["Zr", 0.3191, 0.0995, 0.7532], ["Zr", 0.1283, 0.1506, 0.5305], ["O", 0.4979, 0.9985, 0.5078], ["O", 0.52, 0.4799, 0.4935], ["Zr", 0.7044, 0.2393, 0.7409], ["O", 0.0179, 0.7124, 0.545], ["O", 0.279, 0.9407, 0.9625], ["Zr", 0.5626, 0.6511, 0.797], ["N", 0.1398, 0.5818, 0.7708], ["Zr", 0.9031, 0.3375, 0.8403], ["O", 0.7293, 0.5463, 0.6539], ["Zr", 0.8252, 0.6219, 0.851], ["Zr", 0.48, 0.3931, 0.7032], ["Zr", 0.6371, 0.1535, 0.5326], ["O", 0.342, 0.4693, 0.7826], ["O", 0.4064, 0.5047, 0.9153], ["O", 0.7769, 0.0294, 0.5385], ["O", 0.2205, 0.7935, 0.5583], ["O", 0.5247, 0.5693, 0.7274], ["Zr", 0.3198, 0.9881, 0.9055], ["O", 0.3087, 0.8331, 0.4793], ["Zr", 0.4203, 0.71, 0.6048], ["Al", 0.8713, 0.8219, 0.9265], ["O", 0.9675, 0.0222, 0.6029], ["Al", 0.0614, 0.7117, 0.7483], ["O", 0.3453, 0.3706, 0.9815], ["O", 0.9833, 0.4575, 0.6614], ["O", 0.6142, 0.1057, 0.7889], ["O", 0.2488, 0.6547, 0.6249], ["Al", 0.8632, 0.1168, 0.5771], ["N", 0.6317, 0.1418, 0.465], ["O", 0.4735, 0.5651, 0.6436], ["O", 0.7391, 0.6929, 0.7988], ["O", 0.2484, 0.642, 0.8571], ["N", 0.199, 0.0841, 0.7031], ["O", 0.957, 0.2649, 0.957], ["O", 0.8223, 0.3491, 0.7174], ["O", 0.9702, 0.4479, 0.4994], ["O", 0.1487, 0.8365, 0.7773], ["Zr", 0.0444, 0.9783, 0.7627], ["O", 0.0287, 0.2214, 0.6577], ["O", 0.7436, 0.0845, 0.9523], ["N", 0.0474, 0.9802, 0.5189], ["O", 0.404, 0.8929, 0.5994], ["Al", 0.0305, 0.9853, 0.8611], ["O", 0.4143, 0.7811, 0.6697], ["O", 0.8346, 0.8691, 0.9784], ["Zr", 0.1652, 0.6221, 0.5486], ["Zr", 0.3986, 0.3936, 0.5316], ["O", 0.5528, 0.3268, 0.7563], ["N", 0.6867, 0.0858, 0.7082], ["Zr", 0.5941, 0.6771, 0.6788], ["O", 0.3827, 0.7071, 0.7798], ["O", 0.7655, 0.2894, 0.5044], ["Zr", 0.6241, 0.1313, 0.6485], ["Zr", 0.6183, 0.1481, 0.905], ["O", 0.3492, 0.2104, 0.8027], ["O", 0.149, 0.1797, 0.47], ["Zr", 0.2924, 0.8231, 0.82], ["Al", 0.8873, 0.3548, 0.5337], ["O", 0.9422, 0.7312, 0.8335], ["Zr", 0.3432, 0.6642, 0.9137], ["O", 0.016, 0.7258, 0.6314]]}, "definitions": "The barrier for holes is the channel's valence edge less the insulator's, and that for electrons is the insulator's conduction edge less the channel's. By our own rule, the glass's valence edge passes over one filled level for every 20 anions, which in oxides usually puts it 0.2 to 0.7 eV under the highest, and with nitrogen can put it further. Its conduction edge passes over up to as many empty levels that are spread over fewer than ten atoms.", "run_times": ["r²SCAN and HSE06 on the channel's crystal in our DFT code (8 atoms): 44 s on 16 vCPUs (Intel Xeon).", "melt, quench and vibrations of the glass with PET-MAD, 6 runs (109 atoms): 1,829 to 2,073 s each on 4 vCPUs (AMD EPYC).", "r²SCAN relaxation of the glass in our DFT code, 6 runs (109 atoms): 206 to 485 s each on 16 vCPUs (AMD EPYC, Intel Xeon).", "levels of the glass in our DFT code, once with HSE06 and twice with dielectric-dependent PBE0, 6 runs (109 atoms): 236 to 750 s each on 16 vCPUs (AMD EPYC, Intel Xeon).", "melt and quench of the insulator on the channel with PET-MAD, 10 runs (239 atoms): 1,208 to 2,000 s each on 16 vCPUs (AMD EPYC).", "r²SCAN relaxation of the stack in our DFT code, 10 runs (239 atoms): 218 to 669 s each on 16 vCPUs (AMD EPYC, Intel Xeon)."]}